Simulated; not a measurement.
{"material": "amorphous Sc₀.₈Sm₀.₂O₀.₉₁N₀.₃₉ on 4H-SiC", "family": "amorphous insulators on GaN and silicon carbide", "design": {"channel": "4H-SiC", "host": "Sc", "guest": "Sm", "share": 0.2, "nitrogen": 0.3}, "what": "one cell of amorphous Sc₀.₈Sm₀.₂O₀.₉₁N₀.₃₉", "formula": "Sc37Sm9N18O42", "method": "Quenched from the melt with the learned potential PET-MAD, which also gave the vibrations, and relaxed with its cell in r²SCAN (our DFT code). The gap with vibrations is from one snapshot, so its difference from the gap at rest is noisy. A gap is at Γ. It passes over one filled level for every 20 anions, and up to as many empty ones that are spread over fewer than ten atoms. The optical permittivity is from r²SCAN in VASP.", "check_against_measurements": {"summary": "Barriers for holes were compared with 18 photoemission values from three groups, mostly of simple oxides on GaN. A change of insulator within one group's values was 0.63 eV off, against 1.03 eV for predicting no change, but among the metal oxides alone it was hardly better than predicting no change. Barriers for electrons failed the same check (1.6 eV off, no better than no change), and oxynitrides, the interface's own dipole and the other properties are unchecked.", "properties": {"barrier for holes": {"bar": "missed, with an error in a change of 0.63 eV, where 0.5 was allowed and predicting no change gives 1.03", "least_change_taken_as_resolved": "0.65 eV"}}, "failed": {"barrier for electrons": "an error in a change of 1.63 eV, against a bar of 0.50 and 1.60 for predicting no change"}}, "known_limit": "Against 12 measured cases on GaN and SiC, ten of this method's conduction edges were within about 0.8 eV, as often high as low. MgO's was about 3 eV too low, and that of an oxide of Al and Ti 1.5 eV too high. So a change in the barrier for electrons between insulators was no better than predicting none. Where our DFT code holds a lanthanide's 4f shell in the core, it uses pslibrary's PAW files with an added f projector. That projector was set by agreement with VASP, so a repeat in VASP isn't wholly independent.", "caveats": ["The learned potential treated Sm as Y. DFT has Sm with its 4f shell in the core, so the edges leave out any 4f levels.", "By our own rule, a cell is partly crystallised if its cations' strongest Bragg peak is over half a perfect crystal's. Glassy ones have 0.15 to 0.4 of it, and some lie between.", "The hybrid's gaps of these glasses can miss those of real films by about 2 eV either way. Silica's is 9.9 eV against a measured 8.9 (Afanas'ev and Stesmans, 2000), and MgO's barriers on GaN are 2.3 eV for holes and 0.1 for electrons, against a measured 1.2 and 2.8 (Supardan and colleagues, 2019)."], "quench_ps": 14.1, "partly_crystallised": false, "gap_ev": {"r2scan": 2.979, "hse06": 3.832, "dielectric_dependent_pbe0": 4.16, "dielectric_dependent_pbe0_with_vibrations": 3.937}, "cations": {"Sc": {"anions_around": 5.541, "median_bond_angstrom": 2.131}, "Sm": {"anions_around": 6.556, "median_bond_angstrom": 2.439}}, "largest_force_left_ev_angstrom": 0.018, "structure_from_learned_potential": {"lattice_angstrom": [[11.217, 0.0, 0.0], [0.0, 11.217, 0.0], [0.0, 0.0, 11.217]], "sites_fractional": [["Sc", 0.8738, 0.5723, 0.7607], ["O", 0.0335, 0.6058, 0.9153], ["O", 0.6498, 0.2809, 0.3947], ["Sc", 0.8174, 0.3693, 0.3252], ["Sm", 0.2945, 0.7752, 0.3459], ["O", 0.4919, 0.508, 0.7706], ["N", 0.4696, 0.6481, 0.0312], ["Sc", 0.0988, 0.9543, 0.2248], ["O", 0.5813, 0.3342, 0.9448], ["O", 0.1506, 0.9021, 0.3913], ["O", 0.256, 0.5447, 0.7122], ["O", 0.8182, 0.9051, 0.0285], ["O", 0.5991, 0.0633, 0.859], ["N", 0.4317, 0.176, 0.3062], ["Sc", 0.7339, 0.0119, 0.1483], ["Sc", 0.998, 0.1991, 0.2255], ["Sc", 0.8937, 0.7749, 0.1787], ["O", 0.8185, 0.4344, 0.9016], ["Sc", 0.027, 0.8017, 0.4851], ["Sc", 0.5972, 0.6519, 0.7081], ["O", 0.9217, 0.6822, 0.6046], ["Sc", 0.7376, 0.7685, 0.9365], ["Sc", 0.1167, 0.5823, 0.6073], ["Sm", 0.2485, 0.9633, 0.99], ["Sm", 0.0193, 0.3129, 0.5195], ["O", 0.9144, 0.9333, 0.5386], ["O", 0.6049, 0.2701, 0.6542], ["Sc", 0.2073, 0.2789, 0.0059], ["N", 0.0784, 0.9759, 0.8536], ["O", 0.162, 0.4336, 0.4711], ["N", 0.0099, 0.4524, 0.7032], ["O", 0.6917, 0.5145, 0.3894], ["Sc", 0.6316, 0.4046, 0.5302], ["Sc", 0.5577, 0.7563, 0.1504], ["N", 0.7276, 0.69, 0.1126], ["Sc", 0.7005, 0.117, 0.7289], ["O", 0.157, 0.6752, 0.4581], ["N", 0.9126, 0.9724, 0.2466], ["N", 0.1155, 0.1021, 0.1034], ["Sc", 0.5248, 0.5621, 0.3588], ["Sc", 0.5806, 0.8742, 0.4621], ["O", 0.3437, 0.143, 0.028], ["Sc", 0.3753, 0.4168, 0.6729], ["Sc", 0.0497, 0.7867, 0.8583], ["Sc", 0.7478, 0.2604, 0.0087], ["Sc", 0.0067, 0.0184, 0.6898], ["O", 0.9767, 0.3798, 0.2237], ["Sc", 0.2738, 0.1609, 0.2036], ["N", 0.4971, 0.4544, 0.2196], ["O", 0.9231, 0.7143, 0.3609], ["Sc", 0.5009, 0.1695, 0.9577], ["Sc", 0.4786, 0.0039, 0.2564], ["Sc", 0.8392, 0.035, 0.3988], ["O", 0.9187, 0.4684, 0.4411], ["Sc", 0.6629, 0.4045, 0.7921], ["O", 0.036, 0.1938, 0.6817], ["N", 0.0518, 0.344, 0.9446], ["O", 0.6825, 0.7495, 0.5502], ["O", 0.9973, 0.623, 0.1527], ["O", 0.8749, 0.7561, 0.818], ["N", 0.2406, 0.6336, 0.2206], ["O", 0.8337, 0.0032, 0.7382], ["N", 0.8975, 0.2105, 0.3866], ["N", 0.6548, 0.9933, 0.3471], ["N", 0.727, 0.5129, 0.6487], ["O", 0.7806, 0.2386, 0.8244], ["N", 0.2535, 0.342, 0.1731], ["O", 0.6175, 0.1617, 0.1022], ["O", 0.4994, 0.747, 0.3325], ["Sc", 0.3432, 0.5094, 0.132], ["N", 0.3519, 0.9992, 0.8115], ["Sm", 0.0727, 0.5494, 0.3191], ["Sc", 0.5141, 0.9303, 0.7653], ["Sm", 0.6268, 0.5204, 0.0467], ["O", 0.2828, 0.3198, 0.8234], ["Sm", 0.9377, 0.4706, 0.052], ["Sm", 0.3188, 0.347, 0.391], ["O", 0.6548, 0.8168, 0.781], ["O", 0.5946, 0.0, 0.612], ["O", 0.8608, 0.1465, 0.0811], ["O", 0.2572, 0.5346, 0.9731], ["O", 0.1133, 0.7638, 0.6862], ["O", 0.1816, 0.9936, 0.6148], ["O", 0.4112, 0.9537, 0.4372], ["Sc", 0.252, 0.0536, 0.4615], ["Sc", 0.8029, 0.8385, 0.6678], ["O", 0.1559, 0.1601, 0.3493], ["N", 0.3315, 0.2083, 0.5561], ["Sm", 0.5203, 0.1502, 0.4958], ["N", 0.0663, 0.846, 0.0761], ["Sc", 0.3755, 0.6385, 0.8776], ["O", 0.4274, 0.7636, 0.7255], ["Sc", 0.1489, 0.6787, 0.0654], ["Sc", 0.9487, 0.3074, 0.804], ["Sc", 0.1453, 0.4727, 0.844], ["Sc", 0.5665, 0.2861, 0.2354], ["N", 0.456, 0.4621, 0.5017], ["O", 0.3044, 0.9484, 0.2031], ["O", 0.2405, 0.7726, 0.9025], ["O", 0.7449, 0.3789, 0.147], ["Sc", 0.973, 0.0103, 0.0089], ["Sm", 0.2486, 0.1498, 0.7284], ["O", 0.6813, 0.6032, 0.8642], ["Sc", 0.8109, 0.6137, 0.4828], ["Sc", 0.2638, 0.858, 0.7273], ["O", 0.5659, 0.9274, 0.1142]]}, "structure_after_r2scan": {"lattice_angstrom": [[11.34, -0.033, 0.246], [-0.033, 11.209, -0.04], [0.246, -0.04, 11.28]], "sites_fractional": [["Sc", 0.8673, 0.5721, 0.7555], ["O", 0.0376, 0.6089, 0.9229], ["O", 0.6442, 0.2839, 0.3891], ["Sc", 0.8171, 0.3657, 0.3269], ["Sm", 0.2919, 0.7784, 0.3502], ["O", 0.4933, 0.5113, 0.7773], ["N", 0.4702, 0.6504, 0.0281], ["Sc", 0.0918, 0.9483, 0.2281], ["O", 0.5795, 0.3232, 0.9402], ["O", 0.1424, 0.9084, 0.3947], ["O", 0.2553, 0.5545, 0.7073], ["O", 0.8191, 0.9018, 0.0308], ["O", 0.5988, 0.0638, 0.8552], ["N", 0.4278, 0.1794, 0.2971], ["Sc", 0.7295, 0.0098, 0.1501], ["Sc", 0.9705, 0.1812, 0.2133], ["Sc", 0.8882, 0.7696, 0.1805], ["O", 0.8135, 0.4285, 0.9013], ["Sc", 0.0168, 0.7974, 0.4767], ["Sc", 0.6, 0.6504, 0.7088], ["O", 0.9209, 0.6818, 0.6007], ["Sc", 0.7393, 0.7724, 0.9333], ["Sc", 0.1161, 0.5799, 0.6005], ["Sm", 0.2491, 0.9652, 0.9968], ["Sm", 0.0262, 0.2933, 0.5071], ["O", 0.9144, 0.9341, 0.5404], ["O", 0.6163, 0.2681, 0.6518], ["Sc", 0.2258, 0.3246, 0.0041], ["N", 0.0804, 0.9739, 0.8564], ["O", 0.1669, 0.4363, 0.4801], ["N", 0.01, 0.4563, 0.7073], ["O", 0.6993, 0.5124, 0.3875], ["Sc", 0.6332, 0.405, 0.5294], ["Sc", 0.5554, 0.756, 0.1502], ["N", 0.7247, 0.6897, 0.1116], ["Sc", 0.7074, 0.1121, 0.7255], ["O", 0.1443, 0.6718, 0.4486], ["N", 0.9082, 0.979, 0.2423], ["N", 0.1097, 0.0972, 0.1204], ["Sc", 0.5371, 0.565, 0.3617], ["Sc", 0.5806, 0.8691, 0.458], ["O", 0.3314, 0.1694, 0.0247], ["Sc", 0.3761, 0.4274, 0.6777], ["Sc", 0.0492, 0.7832, 0.857], ["Sc", 0.7439, 0.2543, 0.002], ["Sc", 0.0119, 0.0111, 0.6927], ["O", 0.969, 0.3645, 0.2185], ["Sc", 0.258, 0.1784, 0.2068], ["N", 0.4957, 0.4597, 0.2251], ["O", 0.9006, 0.7324, 0.3615], ["Sc", 0.4999, 0.1624, 0.964], ["Sc", 0.4711, 0.0072, 0.2557], ["Sc", 0.8329, 0.0247, 0.4002], ["O", 0.9224, 0.4637, 0.4354], ["Sc", 0.6653, 0.3931, 0.7864], ["O", 0.0355, 0.1879, 0.6834], ["N", 0.0596, 0.3443, 0.9396], ["O", 0.6812, 0.7471, 0.55], ["O", 0.9958, 0.6197, 0.1616], ["O", 0.8777, 0.756, 0.8149], ["N", 0.2422, 0.6465, 0.2123], ["O", 0.8366, 0.9977, 0.7429], ["N", 0.8838, 0.2014, 0.3878], ["N", 0.6526, 0.9906, 0.3427], ["N", 0.7284, 0.5106, 0.6463], ["O", 0.7841, 0.2361, 0.8178], ["N", 0.2433, 0.3657, 0.1867], ["O", 0.6153, 0.1568, 0.1011], ["O", 0.5031, 0.7448, 0.3329], ["Sc", 0.3501, 0.5241, 0.1355], ["N", 0.3552, 0.9971, 0.8158], ["Sm", 0.0939, 0.5181, 0.3044], ["Sc", 0.5171, 0.9286, 0.7647], ["Sm", 0.6301, 0.5185, 0.0386], ["O", 0.2866, 0.3377, 0.8163], ["Sm", 0.9326, 0.4672, 0.0526], ["Sm", 0.331, 0.3502, 0.3992], ["O", 0.6556, 0.8169, 0.7839], ["O", 0.6038, 0.9931, 0.6106], ["O", 0.8574, 0.1436, 0.0725], ["O", 0.2608, 0.5201, 0.9763], ["O", 0.1145, 0.7631, 0.6891], ["O", 0.19, 0.9911, 0.6196], ["O", 0.4138, 0.9562, 0.4378], ["Sc", 0.2554, 0.0582, 0.4671], ["Sc", 0.8026, 0.8374, 0.6658], ["O", 0.1636, 0.1816, 0.3734], ["N", 0.3383, 0.2073, 0.5625], ["Sm", 0.5275, 0.1452, 0.4957], ["N", 0.0617, 0.8431, 0.0783], ["Sc", 0.376, 0.6382, 0.8787], ["O", 0.4307, 0.763, 0.7291], ["Sc", 0.1433, 0.6798, 0.0649], ["Sc", 0.9534, 0.3078, 0.8033], ["Sc", 0.1424, 0.4829, 0.8374], ["Sc", 0.5697, 0.29, 0.2316], ["N", 0.4664, 0.4717, 0.5086], ["O", 0.3036, 0.9531, 0.2076], ["O", 0.2391, 0.7672, 0.9035], ["O", 0.7394, 0.3698, 0.145], ["Sc", 0.9728, 0.0026, 0.0124], ["Sm", 0.2468, 0.1538, 0.7405], ["O", 0.6915, 0.6059, 0.8581], ["Sc", 0.8146, 0.611, 0.4794], ["Sc", 0.2664, 0.8552, 0.7312], ["O", 0.564, 0.926, 0.1128]]}, "run_times": ["r²SCAN and HSE06 on the channel's crystal in our DFT code (8 atoms): 8 s on 16 vCPUs (Intel Xeon).", "melt, quench and vibrations of the glass with PET-MAD, 6 runs (106 atoms): 2,243 to 2,583 s each on 4 vCPUs (AMD EPYC).", "r²SCAN relaxation of the glass in our DFT code, 6 runs (106 atoms): 162 to 880 s each on 16 vCPUs (AMD EPYC, Intel Xeon).", "levels of the glass in our DFT code, once with HSE06 and twice with dielectric-dependent PBE0, 6 runs (106 atoms): 302 to 674 s each on 16 vCPUs (AMD EPYC, Intel Xeon).", "melt and quench of the insulator on the channel with PET-MAD, 10 runs (282 atoms): 1,189 to 2,084 s each on 16 vCPUs (AMD EPYC).", "r²SCAN relaxation of the stack in our DFT code, 10 runs (378 atoms): 289 to 754 s each on 16 vCPUs (AMD EPYC, Intel Xeon)."]}